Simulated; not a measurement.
{"material": "amorphous SiO₂/largely crystalline HfO₂ with an oxide layer of 50% Ce and 50% Y", "family": "dipole layers between amorphous silica and largely crystalline hafnia", "design": {"dopant": "Y", "codopant": "Ce", "share": 50}, "added_cations_1e14_per_cm2": {"Ce": 3.63, "Y": 3.63}, "method": "Learned potentials made this structure. NEP89 quenched the two films, and PET-MAD relaxed them, and then, with every mass set to 25 u, melted the middle of the stack at 5000 K, held it at 3200 K for 4.5 ps, cooled it to 1400 K in 9 ps and then to 100 K, and relaxed it. r²SCAN at 500 eV (PAW, Γ point, dipole correction) then relaxed it for up to 12 steps, towards 0.12 eV/Å. Atoms tagged 0 stayed where the potentials put them, and those tagged 2 moved as one body. The undoped stacks' and crystalline oxides' values were calculated beforehand in the DFT code, with the same PAW files. A threshold shift is the vacuum step of a blank, which is the same stack with a layer of HfO₂, less this stack's.", "check_against_measurements": "This method missed its check: for six elements, differences between mean shifts were 0.32 V off, where 0.25 was allowed and predicting no change gives 0.44. That supports a large change's direction, and not its size. The other quantities are unchecked. No measured shift was compared for Ce. Measured with Y alone, in other stacks: −0.14 V for 0.1 nm of its oxide, and −0.22 V for 0.7 nm (Zheng et al., IEEE Transactions on Electron Devices, 2022).", "limits": "There is no silicon channel, gate metal or fixed charge, and the layer was put at the interface by hand. The potentials have no explicit long-range electrostatics. PET-MAD's energies favour large dipoles more than r²SCAN's do, so it probably exaggerates differences between layers. The slab's free faces can set its gap. The melt's height is fixed by an assumed volume for each oxide, which the added thickness mostly repeats.", "note": "This is one small glass. Its step scatters from glass to glass by 0.6 to 1.2 V, depending on the layer, so only the mean of many is a prediction. A state's shares are as the DFT code divides it among the atoms, and another division would give other shares.", "zero_of_the_shifts": "The blank only adds HfO₂ to HfO₂, which should shift nothing, yet its vacuum step lies 0.26 ± 0.05 V from that of the stack with no layer, for an unknown cause. So the zero of these shifts is unsure by about that much, and those from the blank were mostly more negative than the measured ones.", "threshold_shift_of_all_cells_V": {"mean": -0.413, "standard_error": 0.062, "cells": 125, "mean_from_the_stack_with_no_layer": -0.145}, "r2SCAN": {"vacuum_step_hafnia_less_silica_eV": -1.786, "slab_gap_eV": 2.001, "highest_filled_state_shares": {"O": 0.93, "Si": 0.01, "Hf": 0.02, "Ce": 0.03, "Y": 0.01}, "lowest_empty_state_shares": {"O": 0.05, "Si": 0.0, "Hf": 0.0, "Ce": 0.95, "Y": 0.0}, "threshold_shift_V": -0.039, "largest_force_left_eV_per_angstrom": 0.101, "dopants": {"Ce": {"effective_coordination_number": 4.75, "oxygen_bond_angstrom": 2.199, "share_of_its_oxygens_on_Si": 0.32, "share_of_its_oxygens_on_Hf": 0.63}, "Y": {"effective_coordination_number": 5.08, "oxygen_bond_angstrom": 2.24, "share_of_its_oxygens_on_Si": 0.39, "share_of_its_oxygens_on_Hf": 0.56}}, "Si_O_Si_bridges": 42, "oxygens_on_one_Si": 12, "O_O_bonds": 0}, "structure_from_the_learned_potentials": {"cell_angstrom": [10.5, 10.5, 29.0], "elements": "O Si O O O O O O Si Si O O O Si O O O Si O O Si O O O Si Si O Si Si Si Si O O O O O O Si Si O Si O Si O O O O O Si Si O O O Si O O O Si O O Si O Si O O Si Si O O O O O Hf O O O Hf O O O O O O O O O Hf O Hf O O O O O O O Hf O O O O O Hf O Hf O O O Hf O Hf Hf Hf O O O Hf O Hf Hf O O O Hf Hf O Hf O Hf O O Hf O O O Hf O Hf Hf Hf O Hf O O O O O Ce O Ce O Ce O O O O O O Y O Y O Y O Ce Y", "tags": "1100001100011111010100011011000110001000100101011100010010010101011010002121112222112222121221221112211112122222121211112112212221221111121221111111111111111111111111", "positions_angstrom": [[0.342, 2.4, 12.914], [0.782, 1.179, 9.267], [7.84, 9.416, 5.618], [8.157, 5.403, 7.407], [1.144, 0.239, 5.864], [3.814, 4.537, 5.605], [6.422, 9.07, 10.468], [6.557, 0.999, 9.774], [5.002, 1.686, 6.14], [2.759, 5.348, 6.568], [5.724, 2.92, 5.394], [2.623, 5.043, 14.002], [4.229, 10.237, 9.414], [10.386, 9.346, 15.721], [4.936, 6.911, 12.201], [10.264, 5.326, 14.418], [7.448, 3.324, 8.915], [8.756, 5.261, 11.258], [1.737, 1.59, 7.986], [1.845, 0.434, 10.301], [8.158, 5.497, 5.779], [0.932, 2.723, 5.666], [3.029, 6.828, 5.986], [9.112, 5.19, 9.697], [10.004, 8.052, 11.736], [9.995, 9.21, 8.67], [9.929, 8.589, 10.176], [9.847, 2.398, 11.634], [6.322, 9.556, 6.184], [4.019, 7.942, 6.602], [8.679, 4.283, 8.457], [5.358, 5.748, 9.926], [9.73, 6.4, 11.844], [1.177, 5.092, 6.466], [6.14, 9.698, 7.802], [0.122, 8.522, 5.622], [8.843, 1.214, 12.024], [4.744, 5.787, 8.464], [5.435, 4.437, 5.849], [9.903, 0.354, 8.72], [5.63, 5.62, 11.512], [5.652, 0.36, 5.523], [0.051, 3.935, 6.244], [5.154, 4.154, 12.054], [9.838, 3.474, 7.639], [4.874, 3.108, 9.808], [8.956, 8.503, 7.658], [0.901, 8.174, 12.506], [3.397, 0.117, 10.742], [6.111, 2.392, 9.042], [4.578, 7.365, 8.038], [5.369, 8.294, 5.77], [9.338, 4.465, 5.29], [4.398, 8.357, 12.743], [8.583, 6.984, 5.379], [2.973, 9.179, 6.511], [0.089, 2.34, 10.186], [1.333, 9.26, 6.468], [5.412, 1.902, 7.685], [1.461, 6.127, 16.498], [9.041, 8.372, 6.036], [3.457, 9.36, 11.788], [1.845, 1.586, 6.367], [3.344, 8.051, 13.935], [5.596, 4.886, 7.411], [4.179, 3.01, 11.295], [5.853, 10.026, 9.345], [3.397, 1.702, 5.957], [8.716, 8.601, 12.573], [3.217, 5.222, 8.15], [0.969, 8.95, 8.025], [6.674, 5.241, 5.15], [6.439, 7.824, 23.424], [1.3, 4.19, 17.99], [10.395, 6.086, 23.797], [0.233, 10.445, 14.525], [2.044, 3.154, 13.702], [9.054, 9.902, 16.43], [2.337, 9.582, 23.844], [5.142, 9.574, 23.793], [2.656, 4.327, 22.02], [10.436, 4.338, 21.834], [1.25, 2.591, 19.949], [3.135, 1.663, 14.211], [2.338, 6.076, 23.838], [7.912, 0.828, 22.033], [6.438, 0.825, 23.42], [7.584, 9.578, 23.85], [0.141, 4.289, 19.76], [10.442, 0.829, 21.837], [3.939, 9.81, 16.027], [10.388, 2.589, 23.788], [2.661, 0.827, 22.029], [1.461, 0.45, 18.48], [5.192, 7.819, 21.835], [7.914, 7.832, 22.039], [2.896, 9.526, 17.763], [4.007, 7.699, 17.998], [8.822, 2.97, 16.081], [5.185, 4.324, 21.828], [2.332, 2.581, 23.839], [3.996, 9.54, 20.02], [8.102, 9.567, 18.428], [6.567, 0.193, 17.659], [5.399, 0.697, 19.577], [10.444, 7.843, 21.844], [4.01, 0.838, 18.092], [7.908, 4.333, 22.027], [3.776, 6.076, 22.311], [7.579, 2.578, 23.839], [9.026, 6.082, 22.323], [1.188, 4.33, 23.417], [5.155, 4.202, 19.693], [5.191, 0.82, 21.832], [9.565, 9.543, 20.158], [5.141, 6.07, 23.789], [5.229, 7.938, 19.65], [9.037, 0.892, 18.464], [0.095, 7.699, 19.763], [2.548, 6.149, 18.184], [5.137, 2.577, 23.786], [1.432, 9.255, 16.282], [7.045, 7.899, 15.232], [1.194, 7.832, 23.427], [1.188, 0.831, 23.422], [1.684, 8.124, 18.719], [3.777, 9.577, 22.316], [7.584, 6.075, 23.848], [9.021, 2.582, 22.314], [9.379, 7.861, 18.189], [10.394, 9.59, 23.808], [3.772, 2.578, 22.309], [3.939, 2.548, 20.161], [9.394, 4.439, 18.182], [9.01, 3.791, 11.83], [10.43, 4.507, 16.287], [1.335, 5.96, 19.84], [6.434, 4.326, 23.416], [10.496, 0.967, 19.764], [9.03, 9.582, 22.328], [2.662, 7.83, 22.032], [8.138, 6.184, 18.194], [6.75, 4.823, 18.676], [9.222, 6.092, 20.15], [6.348, 2.442, 19.559], [4.202, 1.348, 11.5], [8.519, 5.766, 16.296], [9.237, 1.541, 14.616], [7.257, 5.717, 11.778], [2.62, 2.471, 18.209], [7.381, 0.628, 14.31], [1.523, 6.717, 14.219], [0.974, 2.983, 15.522], [6.643, 9.629, 19.986], [3.854, 4.445, 18.164], [6.807, 7.702, 18.396], [4.322, 6.119, 20.165], [2.701, 3.392, 11.717], [7.958, 2.744, 18.181], [9.243, 2.687, 20.205], [7.282, 10.184, 12.139], [5.546, 9.332, 13.325], [6.086, 9.835, 15.564], [10.119, 7.898, 15.057], [8.366, 6.775, 14.357], [2.534, 10.157, 14.389]]}, "structure_after_r2SCAN": {"cell_angstrom": [10.5, 10.5, 29.0], "elements": "O Si O O O O O O Si Si O O O Si O O O Si O O Si O O O Si Si O Si Si Si Si O O O O O O Si Si O Si O Si O O O O O Si Si O O O Si O O O Si O O Si O Si O O Si Si O O O O O Hf O O O Hf O O O O O O O O O Hf O Hf O O O O O O O Hf O O O O O Hf O Hf O O O Hf O Hf Hf Hf O O O Hf O Hf Hf O O O Hf Hf O Hf O Hf O O Hf O O O Hf O Hf Hf Hf O Hf O O O O O Ce O Ce O Ce O O O O O O Y O Y O Y O Ce Y", "tags": "1100001100011111010100011011000110001000100101011100010010010101011010002121112222112222121221221112211112122222121211112112212221221111121221111111111111111111111111", "positions_angstrom": [[0.367, 2.392, 12.806], [0.765, 1.203, 9.25], [7.84, 9.416, 5.618], [8.157, 5.403, 7.407], [1.144, 0.239, 5.864], [3.814, 4.537, 5.605], [6.355, 9.078, 10.467], [6.537, 0.999, 9.777], [5.002, 1.686, 6.14], [2.759, 5.348, 6.568], [5.724, 2.92, 5.394], [2.624, 5.068, 14.003], [4.199, 10.28, 9.383], [10.37, 9.435, 15.626], [4.936, 6.944, 12.185], [10.236, 5.407, 14.334], [7.448, 3.324, 8.915], [8.756, 5.308, 11.251], [1.737, 1.59, 7.986], [1.814, 0.472, 10.306], [8.158, 5.497, 5.779], [0.932, 2.723, 5.666], [3.029, 6.828, 5.986], [9.102, 5.202, 9.693], [9.981, 8.113, 11.727], [9.995, 9.21, 8.67], [9.897, 8.608, 10.168], [9.839, 2.443, 11.564], [6.322, 9.556, 6.184], [4.019, 7.942, 6.602], [8.679, 4.283, 8.457], [5.362, 5.758, 9.92], [9.71, 6.465, 11.828], [1.177, 5.092, 6.466], [6.14, 9.698, 7.802], [0.122, 8.522, 5.622], [8.812, 1.277, 11.925], [4.744, 5.787, 8.464], [5.435, 4.437, 5.849], [9.903, 0.354, 8.72], [5.628, 5.646, 11.503], [5.652, 0.36, 5.523], [0.051, 3.935, 6.244], [5.153, 4.178, 12.047], [9.838, 3.474, 7.639], [4.886, 3.135, 9.792], [8.956, 8.503, 7.658], [0.883, 8.262, 12.477], [3.373, 0.163, 10.713], [6.111, 2.398, 9.034], [4.578, 7.365, 8.038], [5.369, 8.294, 5.77], [9.338, 4.465, 5.29], [4.398, 8.401, 12.703], [8.583, 6.984, 5.379], [2.973, 9.179, 6.511], [0.064, 2.403, 10.112], [1.333, 9.26, 6.468], [5.412, 1.902, 7.685], [1.466, 6.23, 16.434], [9.041, 8.372, 6.036], [3.444, 9.404, 11.759], [1.845, 1.586, 6.367], [3.335, 8.096, 13.89], [5.596, 4.886, 7.411], [4.174, 3.052, 11.264], [5.818, 10.036, 9.332], [3.397, 1.702, 5.957], [8.688, 8.674, 12.547], [3.217, 5.222, 8.15], [0.969, 8.95, 8.025], [6.674, 5.241, 5.15], [6.495, 7.925, 23.335], [1.296, 4.246, 17.863], [10.451, 6.186, 23.708], [0.214, 10.525, 14.428], [2.031, 3.212, 13.624], [9.037, 9.983, 16.341], [2.393, 9.682, 23.756], [5.198, 9.674, 23.705], [2.712, 4.427, 21.932], [10.492, 4.438, 21.745], [1.285, 2.684, 19.87], [3.119, 1.74, 14.152], [2.394, 6.176, 23.749], [7.968, 0.928, 21.944], [6.494, 0.925, 23.332], [7.64, 9.679, 23.761], [0.166, 4.371, 19.659], [10.498, 0.929, 21.748], [3.919, 9.922, 15.92], [10.444, 2.69, 23.699], [2.718, 0.927, 21.94], [1.487, 0.554, 18.394], [5.248, 7.919, 21.746], [7.97, 7.932, 21.95], [2.892, 9.631, 17.656], [4.035, 7.81, 17.903], [8.754, 3.087, 15.978], [5.241, 4.424, 21.739], [2.388, 2.681, 23.75], [4.035, 9.645, 19.965], [8.135, 9.661, 18.336], [6.584, 0.304, 17.577], [5.431, 0.789, 19.487], [10.5, 7.943, 21.756], [4.027, 0.915, 18.014], [7.964, 4.433, 21.938], [3.832, 6.176, 22.222], [7.635, 2.678, 23.75], [9.082, 6.182, 22.234], [1.244, 4.431, 23.328], [5.181, 4.312, 19.608], [5.247, 0.921, 21.744], [9.602, 9.641, 20.065], [5.197, 6.17, 23.7], [5.245, 8.042, 19.559], [9.078, 0.986, 18.36], [0.123, 7.791, 19.671], [2.576, 6.251, 18.09], [5.193, 2.677, 23.697], [1.408, 9.363, 16.208], [7.009, 7.992, 15.237], [1.25, 7.932, 23.338], [1.244, 0.931, 23.333], [1.719, 8.222, 18.647], [3.833, 9.678, 22.227], [7.64, 6.175, 23.759], [9.078, 2.682, 22.225], [9.41, 7.952, 18.102], [10.45, 9.69, 23.719], [3.828, 2.678, 22.22], [3.963, 2.658, 20.065], [9.391, 4.519, 18.102], [9.033, 3.845, 11.84], [10.393, 4.576, 16.194], [1.357, 6.041, 19.723], [6.49, 4.426, 23.327], [10.52, 1.059, 19.675], [9.086, 9.682, 22.239], [2.718, 7.93, 21.943], [8.159, 6.275, 18.131], [6.76, 4.918, 18.581], [9.254, 6.184, 20.062], [6.359, 2.544, 19.477], [4.175, 1.391, 11.476], [8.538, 5.875, 16.237], [9.236, 1.661, 14.513], [7.253, 5.743, 11.766], [2.655, 2.566, 18.156], [7.372, 0.732, 14.219], [1.52, 6.776, 14.166], [0.836, 3.026, 15.372], [6.681, 9.738, 19.894], [3.868, 4.557, 18.09], [6.84, 7.789, 18.345], [4.354, 6.225, 20.081], [2.693, 3.464, 11.65], [7.962, 2.823, 18.095], [9.275, 2.777, 20.114], [7.253, 10.258, 12.073], [5.538, 9.384, 13.278], [6.079, 9.946, 15.486], [10.111, 7.976, 14.989], [8.335, 6.886, 14.313], [2.507, 10.224, 14.278]]}, "run_times": ["melt and quench of 2 cells with the learned potential PET-MAD, 64 runs (166 atoms): 2,122 to 6,489 s each on 4 vCPUs (AMD EPYC, Intel Xeon).", "r²SCAN relaxation, 128 runs (166 atoms): 437 to 18,633 s each on 16 vCPUs (AMD EPYC, Intel Xeon).", "HSE06 single point, 4 runs (166 atoms): 492 to 839 s each on 16 vCPUs (AMD EPYC)."]}